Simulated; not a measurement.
{"formula": "CuFeS2", "space_group": "I-42d", "property": "the gap and the moments in a hybrid functional", "method": {"name": "a hybrid functional, starting from the crystal as relaxed in r²SCAN", "program": "dft", "settings": {"hybrid": "B3LYP"}, "run_in": "B3LYP", "as_run": ["The DFT code calculated the crystal as relaxed in r²SCAN, with no atom moved and in its magnetic order, in B3LYP, which has 20% exact exchange at every range, with parameters fitted to molecules."], "in_general": "Bands and any moments are made self-consistent in the hybrid from the ground state's magnetic order, with atoms held and without spin–orbit coupling. The less a crystal screens, the more exact exchange it needs. In our tests against 125 nonmagnetic solids' measured gaps, HSE06 was mostly nearer where PBE0 gave under 5 eV, which averaged 0.5 too wide. PBE0 was nearer above. Beyond 6.5 eV both fell short. The DFT code gives the levels and the moments, and our own scripts find the band edges among them."}, "notes": ["The DFT code calculated the crystal as relaxed in r²SCAN, with no atom moved and in its magnetic order, in B3LYP, which has 20% exact exchange at every range, with parameters fitted to molecules."], "structure": {"cell": {"a": 5.262, "c": 10.398}, "sites": [["Cu", "4a", 0, 0, 0], ["Fe", "4b", 0, 0, 0.5], ["S", "8d", 0.2548, 0.25, 0.125]], "relaxed_in": "r²SCAN", "starting_structure": "a measured one from the Crystallography Open Database"}, "values": {"band_gap_by_B3LYP_in_eV": 1.71}, "notes_on_the_results": {"notes": ["Band gap (B3LYP): 1.71 eV, indirect, from the zone-boundary point k = (0.5, 0.5, 0) to the zone-boundary point k = (0, 0, 1). The least direct gap is 1.90 eV, at the zone-boundary point k = (0.5, 0.5, 0). r²SCAN's own gap is 0.48 eV, and its least direct gap is 0.71 eV. Here k is in the reciprocal axes of the conventional cell.", "Moments in B3LYP: Fe 3.53 (3.36 before) μB, with a net moment of 0.00 μB per formula unit."]}, "run_times": {"this_calculation": ["B3LYP single point (8 atoms, 75 k-points, spin-polarised): 67 s on 16 vCPUs (AMD EPYC).", "B3LYP single point with band energies (8 atoms, 75 k-points, bands at 6 k-points, spin-polarised): 2.7 min on 16 vCPUs (Intel Xeon).", "Together these used 61 vCPU-minutes."]}}